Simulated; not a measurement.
{"formula": "MnFeCo6", "space_group": "Amm2", "property": "surface energy and work function", "of": {"face": "(0 0 1)", "terminations": ["MnCo3, with FeCo3 at 2.01 Å beneath it as cut", "FeCo3, with MnCo3 at 2.01 Å beneath it as cut"]}, "method": {"name": "r²SCAN on a slab", "program": "dft", "known_error": "In our r²SCAN tests on four faces of Fe and Ni, work functions were 0.25 to 1.0 eV too low, and Fe's mean surface energy matched measurement; other magnets' are untested."}, "notes": ["The slab was started in the crystal's magnetic order, and no other was tried at the face.", "The surface stress is rough: in our test on one face of a metal, it went from 0.8 to 1.9 N/m with the mesh and the thickness.", "The moments are sizes, for each element's outermost atoms, however deep those lie. Each is within a sphere whose radius is about 0.4 of its atom's shortest bond, so a change in that bond at the face changes the value by that alone.", "The cut breaks 44.0 Co–Co (2.43 to 2.82 Å), 8.8 Fe–Co (2.46 Å), 8.8 Mn–Co (2.45 Å) and 8.8 Mn–Fe (2.82 Å) bonds per nm², for the two new faces together.", "The slab's two sides differ, so its energy and stress are their means, and any pair of numbers is in the order of the terminations.", "The slab is bare and stoichiometric. A learned potential (PET-OMat) chose its cut and starting positions, from which r²SCAN relaxed it, with its middle held. A reconstruction may have been missed, and no other thickness was tried.", "The remaining notes are on the crystal's structure and ground state.", "r²SCAN puts the magnetic metals Cr, Fe and Co too low in energy beside many of their compounds, so one that has been made can seem unstable, most of all where that element is among its competing phases.", "r²SCAN can give a metal moments that are too large, or that the real one lacks, and can choose the wrong order."], "values": {"mean_surface_energy_J_per_m2": 2.41, "work_function_eV": [4.81, 4.88], "mean_tensile_surface_stress_averaged_over_directions_N_per_m": 2.1, "outer_atoms_move_out_from_slab_middle_A": [{"Co": -0.12, "Mn": 0.2}, {"Co": -0.05, "Fe": 0.02}], "moment_within_spheres_of_topmost_atoms_μB": [{"Co": 1.97, "Mn": 3.82, "Fe": 2.99}, {"Co": 2.03, "Mn": 3.33, "Fe": 3.15}], "their_moment_within_spheres_in_the_crystal_μB": [{"Co": 2.03, "Mn": 3.37, "Fe": 3.0}, {"Co": 2.02, "Mn": 3.37, "Fe": 3.0}]}, "structure": {"cell": {"a": 4.004, "b": 5.676, "c": 7.995}, "sites": [["Mn", "2a", 0, 0, 0], ["Fe", "2b", 0.5, 0, 0.2492], ["Co", "2a", 0, 0, 0.5029], ["Co", "2b", 0.5, 0, 0.7514], ["Co", "4d", 0, 0.2493, 0.25], ["Co", "4e", 0.5, 0.2436, 0.5016]], "relaxed_in": "r²SCAN", "starting_structure": "a calculated one from the Alexandria database", "slab": {"atoms": 24, "thickness_A": 12.0, "surface_cell": {"a": 4.0, "b": 5.68, "gamma": 90.0}}}, "ground_state": {"method": "r²SCAN", "program": "dft", "energy_above_hull_meV_per_atom": 10, "magnetic_order": "ferromagnetic"}, "notes_on_the_results": {"notes": ["Another cut of this face gives 2.42 J/m², as the mean of its two sides."]}, "run_times": {"this_property": ["The learned potential PET-OMat, first guess at the structure, which DFT may not use (8 atoms): 9 s on 4 vCPUs (AMD EPYC).", "The learned potential PET-OMat, screening and relaxations of candidate slabs, 4 runs (at most 96 atoms): from 21 s (1 face) to 2.4 min (12 faces) on 16 vCPUs (AMD EPYC), summing to 4.5 min.", "r²SCAN relaxation in a fixed cell (24 atoms, 64 k-points, spin-polarised, cell with vacuum, 5 steps): 7 s on one H100 GPU.", "r²SCAN relaxation in a fixed cell (24 atoms, 72 k-points, spin-polarised, cell with vacuum, 5 steps): 1.7 min on 16 vCPUs (Intel Xeon 6975P-C).", "r²SCAN relaxation in a fixed cell (24 atoms, 63 k-points, spin-polarised, cell with vacuum, 5 steps): 5.8 min on 4 vCPUs (Intel Xeon Platinum 8259CL).", "r²SCAN single point, 4 runs (spin-polarised): from 5 s (24 atoms, 140 k-points, cell with vacuum) to 10 s (24 atoms, 168 k-points, cell with vacuum) on one H100 GPU, summing to 29 s.", "r²SCAN single point, 2 runs (8 atoms, spin-polarised): 2.5 min (2,448 k-points) and 4.4 min (2,380 k-points) on 4 vCPUs (Intel Xeon 6975P-C).", "r²SCAN relaxation in a fixed cell, 2 runs (spin-polarised, cell with vacuum, 5 steps): 93 s (24 atoms, 63 k-points) and 5.2 min (48 atoms, 40 k-points) on 16 vCPUs (AMD EPYC).", "r²SCAN single point, 3 runs (spin-polarised): from 93 s (24 atoms, 140 k-points, cell with vacuum) to 4.6 min (48 atoms, 84 k-points, cell with vacuum) on 16 vCPUs (AMD EPYC), summing to 8.1 min.", "Together these used 6.5 vCPU-hours and 36 s of an H100.", "These runs were for 5 cuts of its faces together."]}}